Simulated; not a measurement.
{"formula": "BaGaH5", "space_group": "P2_1", "property": "Seebeck coefficient against doping and temperature", "of": {"carriers": "electrons"}, "method": {"name": "Boltzmann equation at a constant relaxation time, on HSE06's bands with spin–orbit coupling, as our own script fitted them to its levels and r²SCAN's", "program": "The DFT code and BoltzTraP2 26.3.1", "known_error": "In our only tests with gaps over 1 eV in r²SCAN, on three oxides and TiCoSb, whose gaps reach 2.2 eV, it fell short of all 14 measured coefficients, typically by a third. Our checks add no k-points between the lines that a note describes, so a value can occasionally be off by several times what they show, above all where many bands cross near an edge, as in a supercell."}, "notes": ["Each mass is that of one parabolic band with as many electrons and the same conductivity or Seebeck coefficient.", "The values without an axis are for grains of all orientations side by side. In so low a symmetry the axes are the conductivity's principal ones, which are found anew at each doping and temperature.", "While one sign of carrier conducts, the coefficient depends on how the relaxation time changes with energy, and not on its length. The second set of values has scattering in proportion to the density of states, which in doped crystals missed measurements by more, nearly always falling short, and sometimes had the wrong sign.", "The highest power factor is sought among the dopings of 10¹⁷ to 10²¹ per cm³ that give the coefficient the carriers' own sign, and leave the Fermi level within 0.5 eV of the gap.", "Doping only moves the Fermi level in the static crystal's bands, which is crude at 10²¹ per cm³. Phonon drag and polarons are left out, and whether the crystal can be so doped or so heated isn't calculated.", "The remaining notes are on the crystal's structure and ground state.", "The gap in r²SCAN is typically 20 to 30% too narrow, by our tests."], "values": {"net_doping_per_cm3": [1e+18, 1e+19, 1e+20, 1e+21], "seebeck_coefficient_microvolt_per_K": {"300 K": [-513, -317, -137, -25], "600 K": [-599, -401, -209, -59], "900 K": [-648, -450, -255, -95]}, "seebeck_coefficient_with_scattering_by_density_of_states_microvolt_per_K": {"300 K": [-468, -273, -103, -4], "600 K": [-558, -360, -173, -14], "900 K": [-604, -406, -212, -33]}, "seebeck_coefficient_by_axis_microvolt_per_K": {"best conducting": {"300 K": [-516, -320, -141, -22], "600 K": [-601, -404, -211, -50], "900 K": [-646, -448, -253, -81]}, "second": {"300 K": [-498, -301, -118, -33], "600 K": [-577, -380, -189, -75], "900 K": [-638, -441, -250, -129]}, "third": {"300 K": [-526, -330, -150, -30], "600 K": [-615, -418, -225, -79], "900 K": [-669, -471, -276, -117]}}, "conductivity_over_relaxation_time_1e18_per_ohm_m_s": {"300 K": [0.048, 0.47, 4.6, 37], "600 K": [0.044, 0.44, 4.3, 35], "900 K": [0.041, 0.41, 4.0, 33]}, "conductivity_over_relaxation_time_by_axis_1e18_per_ohm_m_s": {"best conducting": {"300 K": [0.095, 0.95, 9.3, 77], "600 K": [0.091, 0.91, 9.0, 72], "900 K": [0.085, 0.85, 8.3, 66]}, "second": {"300 K": [0.032, 0.31, 2.7, 17], "600 K": [0.025, 0.25, 2.3, 17], "900 K": [0.021, 0.21, 2.0, 17]}, "third": {"300 K": [0.016, 0.16, 1.6, 15], "600 K": [0.016, 0.16, 1.7, 16], "900 K": [0.017, 0.17, 1.7, 16]}}, "fermi_level_above_the_conduction_band_bottom_eV": {"300 K": [-0.09, -0.03, 0.05, 0.3], "600 K": [-0.24, -0.12, 0.02, 0.29], "900 K": [-0.4, -0.22, -0.03, 0.26]}, "conductivity_mass_in_electron_masses": {"300 K": [0.59, 0.6, 0.62, 0.77], "600 K": [0.64, 0.64, 0.66, 0.81], "900 K": [0.69, 0.69, 0.7, 0.85]}, "seebeck_mass_in_electron_masses": {"300 K": [1.2, 1.2, 1.2, 0.84], "600 K": [1.1, 1.1, 1.1, 0.99], "900 K": [1.1, 1.1, 1.1, 1.1]}, "highest_power_factor_over_relaxation_time_1e10_W_per_m_K2_s": {"300 K": 8.6, "600 K": 20, "900 K": 33}, "doping_at_that_power_factor_per_cm3": {"300 K": 9e+19, "600 K": 2e+20, "900 K": 4e+20}, "seebeck_coefficient_at_that_power_factor_microvolt_per_K": {"300 K": -142, "600 K": -156, "900 K": -154}, "gap_of_these_bands_eV": 4.17}, "structure": {"cell": {"a": 4.991, "b": 4.564, "c": 8.623, "beta": 90.03}, "sites": [["Ba", "2a", 0.2491, 0, 0.3375], ["Ga", "2a", 0.2514, 0.0892, 0.8586], ["H", "2a", -0.0037, 0.9839, 0.7627], ["H", "2a", 0.2477, 0.9724, 0.0283], ["H", "2a", 0.2507, 0.4965, 0.5162], ["H", "2a", 0.2513, 0.4359, 0.8415], ["H", "2a", 0.4894, 0.4842, 0.2333]], "relaxed_in": "r²SCAN", "starting_structure": "a calculated one from the Materials Project"}, "ground_state": {"method": "r²SCAN", "program": "dft", "energy_above_hull_meV_per_atom": 0, "magnetic_order": "none"}, "notes_on_the_results": {"notes": ["The bands are r²SCAN's, corrected by a fit to HSE06's own levels at 63 k-points. Near the edges the fit misses a point that is left out of it by about 4 meV, on average.", "The bands have a gap of 4.17 eV, against a gap of 3.59 eV in r²SCAN with spin–orbit coupling.", "Within 0.3 eV of their bottom, the conduction bands have minima at a point near k = (0, 0.13, 0) (2 valleys). Here k is in the reciprocal axes of the conventional cell. Valleys with a barrier of under 15 meV between them count as one. Where two bands cross, the interpolation can make the crossing look like a valley.", "The sums count the calculated bands' states within 1.2 eV of the band edges, with BoltzTraP2's limit on the Fermi function's argument (fd._FD_XMAX) set to 60. For the second set, our script finds the mean squared velocity at each energy in bins of 0.005 meV, on up to eight randomly shifted k-meshes.", "BoltzTraP2 interpolated the bands from 1,160 k-points that symmetry leaves distinct, and misses further points near the edges by about 1 meV. The crystal's lattice planes lie up to 8.6 Å apart, so each k-point near a band edge was put on a line of 12 across the zone, at right angles to those planes. As a check, the sums were repeated with lines of half as many, and with a Fourier series that is smoother from one line to the next, each time with other random shifts. That changes the given tables of Seebeck coefficients and conductivities by 2% or less, with a coefficient's size taken as at least 86 μV/K and at most 500.", "The remaining notes are on the crystal's structure and ground state.", "The crystal's structure is within 0.1 Å of space group Pmn2_1."]}, "run_times": {"this_property": ["r²SCAN+SOC single point with band energies, 5 runs (14 atoms, 48 k-points): from 8 s (bands at 4 k-points) to 18 s (bands at 65 k-points) on 16 vCPUs, summing to 59 s.", "Gaussian-process model of a hybrid's correction to the bands, 3 runs: 2 to 3 s each on 4 vCPUs (AMD EPYC), summing to 8 s.", "HSE06+SOC single point with band energies, 2 runs (14 atoms, 32 k-points, light settings): 2.9 min (bands at 28 k-points) and 2.9 min (bands at 20 k-points) on 16 vCPUs (Intel Xeon).", "r²SCAN+SOC single point with band energies, 4 runs (14 atoms, 48 k-points, bands at 211 k-points): 46 s to 2.3 min each on 16 vCPUs (Intel Xeon), summing to 4.8 min.", "BoltzTraP2, band interpolation and Boltzmann transport, 3 runs (14 atoms, 16 bands): from 36 s to 42 s (both of those: 1,160 irreducible k-points) on 4 vCPUs (AMD EPYC), summing to 1.9 min.", "BoltzTraP2, band interpolation and search for valleys (14 atoms, 16 bands, 322 irreducible k-points): 5 s on 4 vCPUs (AMD EPYC).", "Together these used 3.2 vCPU-hours."]}}